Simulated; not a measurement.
{"fragment": "SiI2OCH3", "formula": "SiCH3OI2", "covered_by": "O*, 18 in the cell, or 11.7 a nm²", "face": "NbSi₂(10-12)", "about": "Part of a network of reactions for the thermal atomic layer deposition of NbSi2 on itself. The slab was cut from the crystal at rev-vdW-DF2's lattice (a = 4.810, c = 6.607 Å), and is 7.6 Å thick, with its lowest 52% of atoms held and Si outermost. In rev-vdW-DF2 it had the lowest surface energy, by only 1 to 3%, of 24 endings of 6 low-index faces that aren't polar, each in its smallest cell, at chemical potentials midway between those of the film's equilibria with its two neighbouring solids. In rev-vdW-DF2's tests of this slab with Cl, CO and an adatom, a finer k-mesh than the energies' moved an energy of adsorption by up to 0.006 eV (0.5%), a wider cell (where the site was the same) by 0.01 eV (1.0%), and more held layers by 0.03 eV (2.5%), where the percentages are of those energies' mean size.", "method": "Plane-wave PAW DFT in our DFT code. rev-vdW-DF2 made the structures and vibrations, from starts that learned potentials proposed, and r²SCAN+rVV10, optB88-vdW and RPBE are single points on those structures. optB88-vdW is close kin to rev-vdW-DF2, so their agreement shows little. RPBE has no dispersion, so it binds large fragments too weakly, to the slab and to each other. A star marks what is adsorbed. Energies are electronic, with no zero-point energy unless they say so. PET-MAD ran with D3 dispersion. The slab is Nb27Si60, with its lowest 45 atoms held, in a cell of 1.53 nm² by 25 Å, with a dipole correction. Its k-mesh is 2×2 shifted for structures and 3×3 shifted for energies, which are extrapolated from a Gaussian smearing of 0.2 eV. Each energy had a search for lower electronic states. rev-vdW-DF2's also tested for a magnet, and the other methods have spin only where it found one. In a bond or a structure the slab's atoms are marked (s) and the layer's (l), and z is from the slab's highest atom under the layer alone. Atoms count as bonded within 1.22 times the sum of their covalent radii plus 0.1 Å, and hollows of different stacking aren't told apart. Wavenumbers are with the slab held still, so by the reduced mass the stretch of a bond to one of its atoms is too low, by up to about half where that atom is much the lighter. The layer is held still too, so the stretch of a heavy atom's bond to one of its light atoms can be several times too low. The layer's copies are spectators, and whatever the equation names is added to them. Every structure has that same count, which stay whole on the slab but are arranged anew, and its energy is taken against the layer alone, as its own search arranged it, which needn't be the lowest way. What is added can squeeze the spectators into the rest of a small cell, which can cost more than on a wide face at this coverage. Only a metal atom that is added, bare or in a complex, may bond to spectators, and not if one of its ligands is their like. Any other bond to one counts as another species, and so as another step. Whether such a layer would form, or last at a process's temperature, isn't tested here.", "the_layer_alone_in_rev-vdW-DF2": {"copies_by_their_bonds": {"O to 2 Si": 6, "O to 2 Nb and 1 Si": 6, "O to 1 Nb and 1 Si": 3, "O to 1 Nb and 2 Si": 3}, "it_rebuilds_the_face": "It moves atoms of the slab by up to about 1.2 Å."}, "known_errors": ["Against 9 binding energies of H, O and small molecules on Ru, Rh and Ir, derived from measurements, the mean absolute error was 0.33 eV (29% of the mean size) in rev-vdW-DF2, 0.49 (43%) in r²SCAN+rVV10, 0.33 (29%) in optB88-vdW and 0.29 (25%) in RPBE. In rev-vdW-DF2, all of them were too strong. RPBE's error is mostly that of NH₃ and two alkanes, which it binds too weakly or not at all. In rev-vdW-DF2, 7 differences between them of over 0.2 eV (0.61 on average) were 25% off, and 100% had the right sign. So rev-vdW-DF2 missed our pass mark (0.2 eV and 25%, with differences under 50% off and 85% right in sign). Trends between faces are barely tested. No measured case had a halogen, a precursor or a large ligand, or was on Mo or a compound.", "That check is of clean faces. Among spectators only two values were checked, water's binding among O on Ru and CO's barrier to burning among O on Rh (with 0.44 of a layer, against the measured 0.5), and the mean absolute error was 0.18 eV (20% of the mean size) in rev-vdW-DF2, 0.33 (37%) in r²SCAN+rVV10, 0.18 (21%) in optB88-vdW and 0.27 (30%) in RPBE. These are too few for a pass.", "A lower arrangement may exist. A fragment that is no step's reactant has seldom had such a start.", "Of 161 random states and tops on covered faces, a search twice as long from another seed found one lower by over 0.1 eV for 29 (18%), by 1.12 eV at most, and only a higher one for 25. It found one for 1 of the 2 that had none.", "In 14 random cases with no spin in the narrower cells, VASP's r²SCAN+rVV10 gave the saddles' heights over their two ends within 0.008 eV of this program's on average (1.0% of their mean size), and 0.04 eV at worst."], "search": "The learned potential PET-MAD relaxed 118 starts, and then 64 changes to the lowest. Some were set aside, as it bonded to a spectator (23 starts); it broke up (14 starts); one of the slab's atoms left its site (2 starts). Another learned potential relaxed the lowest again. DFT relaxed 3 of the proposed structures.", "reaction": "CH4(g) + H2O(g) + SiH4(g) + 2 HI(g) → SiI2OCH3* + 4.5 H2(g)", "its_energy_eV": {"covered": {"rev-vdW-DF2": -2.94, "r²SCAN+rVV10": -3.17, "optB88-vdW": -3.07, "RPBE": -1.08, "range": "2.09 eV, 81% of their mean size (0.23 eV without RPBE)", "signs": "agree"}}, "in_rev-vdW-DF2": {"bonded": "O to 1 Si; Si to 1 Nb and 3 Si; I to 1 Si", "bonds_to_the_slab_Å": {"O5–Si(s)": [1.85], "Si6–Nb(s)": [2.58], "Si6–Si(s)": [2.63, 2.81, 2.82], "I8–Si(s)": [2.73]}, "own_bonds_Å": {"C1–H2": 1.1, "C1–H3": 1.09, "C1–H4": 1.09, "C1–O5": 1.46, "O5–Si6": 1.78, "Si6–I7": 2.48, "Si6–I8": 2.69}, "bader_charge_e": -0.37, "bader_charges_e": {"C1": 0.4, "H2": 0.05, "H3": 0.07, "H4": 0.06, "O5": -1.42, "Si6": 1.16, "I7": -0.38, "I8": -0.32}, "work_function_eV": {"the_layer_alone": 5.8, "with_it": 5.02}, "to_the_nearest_spectators_Å": ["O5–O(l) 2.60", "O5–O(l) 2.73", "O5–O(l) 3.05"], "structure_Å": "C1 0.00 0.00 3.02; H2 -0.58 -0.81 3.48; H3 1.01 -0.33 2.76; H4 0.04 0.88 3.67; O5 -0.66 0.40 1.78; Si6 -2.25 1.17 1.52; I7 -2.40 2.97 3.21; I8 -3.79 -0.65 2.76; Si(s) -0.75 -0.54 0.20; Nb(s) -2.53 0.88 -1.03; Si(s) -1.87 3.28 -0.31; Si(s) -4.65 0.29 0.35; O(l) -1.17 -1.99 0.90; O(l) 0.91 -0.71 -0.15; O(l) 2.02 1.54 0.85"}, "notes": ["So that value says nothing of the layer's effect, and isn't given."], "doubts": ["Some of these results are doubtful; see the notes after them."], "notes_on_the_results": {"doubts": ["SiI2OCH3*, with the layer, moves an atom of the slab by about 1.22 Å, so it doesn't simply lie on the face as that was cut."]}, "run_times": ["a search for a fragment's layers with the learned potential PET-MAD (123 atoms): 10,681 s on 16 vCPUs (AMD EPYC).", "anneals by molecular dynamics, and relaxations with a learned potential, and not DFT (105 atoms): 36 s on one shared H100.", "relaxations with a learned potential, and not DFT, 2 runs (105 to 113 atoms): 2 s each on one shared H100.", "rev-vdW-DF2 relaxation of a slab in our DFT code, 7 runs (105 to 113 atoms): 72 to 345 s each on 16 vCPUs (AMD EPYC).", "rev-vdW-DF2 single point on a slab in our DFT code, with a search for lower electronic states, 6 runs (105 to 113 atoms): 61 to 557 s each on 16 vCPUs (AMD EPYC, Intel Xeon).", "a search for a fragment's poses with the learned potential PET-MAD (95 atoms): 667 s on 16 vCPUs (AMD EPYC).", "a search for a fragment's poses among spectators with the learned potential PET-MAD (113 atoms): 1,076 s on 16 vCPUs (AMD EPYC).", "r²SCAN+rVV10 single point on a slab in our DFT code, with a search for lower electronic states, 3 runs (105 to 113 atoms): 139 to 387 s each on 16 vCPUs (AMD EPYC, Intel Xeon).", "optB88-vdW single point on a slab in our DFT code, with a search for lower electronic states, 3 runs (105 to 113 atoms): 54 to 102 s each on 16 vCPUs (AMD EPYC, Intel Xeon).", "RPBE single point on a slab in our DFT code, with a search for lower electronic states, 3 runs (105 to 113 atoms): 82 to 93 s each on 16 vCPUs (Intel Xeon).", "rev-vdW-DF2 force constants of an adsorbate by finite differences in our DFT code, 2 runs (113 atoms): 538 to 759 s each on 16 vCPUs (AMD EPYC, Intel Xeon)."]}